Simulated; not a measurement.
{"material": "amorphous Sr₀.₈Ge₀.₂O₁.₂ on 4H-SiC", "family": "amorphous insulators on GaN and silicon carbide", "design": {"channel": "4H-SiC", "host": "Sr", "guest": "Ge", "share": 0.2, "nitrogen": 0}, "what": "one periodic stack of amorphous Sr₀.₈Ge₀.₂O₁.₂ and 4H-SiC(0001), with two interfaces", "formula": "Sr36C120Ge9H24O66Si120", "method": "Quenched from the melt with the learned potential PET-MAD, and partly relaxed in r²SCAN with the channel's inner planes held. The barriers use this stack's line-up, HSE06 edges for the channel, and dielectric-dependent PBE0 edges for the vibrating glass. The channel is two mirrored halves, whose backs are capped with hydrogen and face each other across a gap.", "check_against_measurements": {"summary": "Barriers for holes were compared with 18 photoemission values from three groups, mostly of simple oxides on GaN. A change of insulator within one group's values was 0.63 eV off, against 1.03 eV for predicting no change, but among the metal oxides alone it was hardly better than predicting no change. Barriers for electrons failed the same check (1.6 eV off, no better than no change), and oxynitrides, the interface's own dipole and the other properties are unchecked.", "properties": {"barrier for holes": {"bar": "missed, with an error in a change of 0.63 eV, where 0.5 was allowed and predicting no change gives 1.03", "least_change_taken_as_resolved": "0.65 eV"}}, "failed": {"barrier for electrons": "an error in a change of 1.63 eV, against a bar of 0.50 and 1.60 for predicting no change"}}, "known_limit": "Against 12 measured cases on GaN and SiC, ten of this method's conduction edges were within about 0.8 eV, as often high as low. MgO's was about 3 eV too low, and that of an oxide of Al and Ti 1.5 eV too high. So a change in the barrier for electrons between insulators was no better than predicting none.", "caveats": ["By our own rule, a cell is partly crystallised if its cations' strongest Bragg peak is over half a perfect crystal's. Glassy ones have 0.15 to 0.4 of it, and some lie between.", "The hybrid's gaps of these glasses can miss those of real films by about 2 eV either way. Silica's is 9.9 eV against a measured 8.9 (Afanas'ev and Stesmans, 2000), and MgO's barriers on GaN are 2.3 eV for holes and 0.1 for electrons, against a measured 1.2 and 2.8 (Supardan and colleagues, 2019)."], "quench_ps": 13.8, "partly_crystallised": false, "strongest_bragg_peak_of_the_cations": 0.221, "barriers_ev": {"electrons": -0.544, "holes": 2.147}, "r2scan_gap_at_one_k_point_ev": 0.113, "largest_force_left_ev_angstrom": 0.065, "structure_from_learned_potential": {"lattice_angstrom": [[9.228, 5.328, 0.0], [-9.228, 5.328, 0.0], [0.0, 0.0, 49.209]], "sites_fractional": [["Si", 0.996, 0.4993, 0.557], ["Si", 0.1681, 0.8364, 0.5599], ["Si", 0.9964, 0.0022, 0.5599], ["Si", 0.1661, 0.3418, 0.5585], ["Si", 0.3336, 0.6683, 0.5565], ["Si", 0.3312, 0.169, 0.5586], ["Si", 0.4965, 0.4969, 0.5572], ["Si", 0.6626, 0.8255, 0.5573], ["Si", 0.5074, 0.9973, 0.5586], ["Si", 0.6629, 0.3281, 0.5582], ["Si", 0.8275, 0.6605, 0.5587], ["Si", 0.8354, 0.1702, 0.557], ["C", 0.1649, 0.6689, 0.5444], ["C", 0.336, 0.001, 0.5458], ["C", 0.1637, 0.1683, 0.5453], ["C", 0.3331, 0.5013, 0.5434], ["C", 0.5007, 0.8322, 0.5432], ["C", 0.498, 0.331, 0.5441], ["C", 0.6648, 0.6624, 0.5436], ["C", 0.8308, 0.9982, 0.5447], ["C", 0.6668, 0.1657, 0.5438], ["C", 0.8286, 0.4968, 0.5439], ["C", 0.9984, 0.8337, 0.5461], ["C", 0.0, 0.3355, 0.5433], ["Si", 0.1661, 0.6675, 0.5065], ["Si", 0.3338, 0.9999, 0.5072], ["Si", 0.1659, 0.1669, 0.507], ["Si", 0.3331, 0.5, 0.506], ["Si", 0.5004, 0.8334, 0.5059], ["Si", 0.4996, 0.3327, 0.5064], ["Si", 0.6665, 0.6658, 0.5061], ["Si", 0.8332, 0.9996, 0.5066], ["Si", 0.6663, 0.1663, 0.5062], ["Si", 0.8319, 0.4991, 0.5063], ["Si", 0.9999, 0.8335, 0.5073], ["Si", 0.0002, 0.3337, 0.506], ["C", 0.1667, 0.5, 0.4931], ["C", 0.3333, 0.8333, 0.4931], ["C", 0.1667, 1.0, 0.4931], ["C", 0.3333, 0.3333, 0.4931], ["C", 0.5, 0.6667, 0.4931], ["C", 0.5, 0.1667, 0.4931], ["C", 0.6667, 0.5, 0.4931], ["C", 0.8333, 0.8333, 0.4931], ["C", 0.6667, 1.0, 0.4931], ["C", 0.8333, 0.3333, 0.4931], ["C", 0.0, 0.6667, 0.4931], ["C", 0.0, 0.1667, 0.4931], ["Si", 0.1667, 0.5, 0.4546], ["Si", 0.3333, 0.8333, 0.4546], ["Si", 0.1667, 1.0, 0.4546], ["Si", 0.3333, 0.3333, 0.4546], ["Si", 0.5, 0.6667, 0.4546], ["Si", 0.5, 0.1667, 0.4546], ["Si", 0.6667, 0.5, 0.4546], ["Si", 0.8333, 0.8333, 0.4546], ["Si", 0.6667, 1.0, 0.4546], ["Si", 0.8333, 0.3333, 0.4546], ["Si", 0.0, 0.6667, 0.4546], ["Si", 0.0, 0.1667, 0.4546], ["C", 0.1667, 0.6667, 0.4417], ["C", 0.3333, 0.0, 0.4417], ["C", 0.1667, 0.1667, 0.4417], ["C", 0.3333, 0.5, 0.4417], ["C", 0.5, 0.8333, 0.4417], ["C", 0.5, 0.3333, 0.4417], ["C", 0.6667, 0.6667, 0.4417], ["C", 0.8333, 0.0, 0.4417], ["C", 0.6667, 0.1667, 0.4417], ["C", 0.8333, 0.5, 0.4417], ["C", 0.0, 0.8333, 0.4417], ["C", 0.0, 0.3333, 0.4417], ["Si", 0.1667, 0.6667, 0.4034], ["Si", 0.3333, 0.0, 0.4034], ["Si", 0.1667, 0.1667, 0.4034], ["Si", 0.3333, 0.5, 0.4034], ["Si", 0.5, 0.8333, 0.4034], ["Si", 0.5, 0.3333, 0.4034], ["Si", 0.6667, 0.6667, 0.4034], ["Si", 0.8333, 0.0, 0.4034], ["Si", 0.6667, 0.1667, 0.4034], ["Si", 0.8333, 0.5, 0.4034], ["Si", 0.0, 0.8333, 0.4034], ["Si", 0.0, 0.3333, 0.4034], ["C", 1.0, 0.5, 0.3907], ["C", 0.1667, 0.8333, 0.3907], ["C", 0.0, 0.0, 0.3907], ["C", 0.1667, 0.3333, 0.3907], ["C", 0.3333, 0.6667, 0.3907], ["C", 0.3333, 0.1667, 0.3907], ["C", 0.5, 0.5, 0.3907], ["C", 0.6667, 0.8333, 0.3907], ["C", 0.5, 1.0, 0.3907], ["C", 0.6667, 0.3333, 0.3907], ["C", 0.8333, 0.6667, 0.3907], ["C", 0.8333, 0.1667, 0.3907], ["Si", 1.0, 0.5, 0.3522], ["Si", 0.1667, 0.8333, 0.3522], ["Si", 0.0, 0.0, 0.3522], ["Si", 0.1667, 0.3333, 0.3522], ["Si", 0.3333, 0.6667, 0.3522], ["Si", 0.3333, 0.1667, 0.3522], ["Si", 0.5, 0.5, 0.3522], ["Si", 0.6667, 0.8333, 0.3522], ["Si", 0.5, 1.0, 0.3522], ["Si", 0.6667, 0.3333, 0.3522], ["Si", 0.8333, 0.6667, 0.3522], ["Si", 0.8333, 0.1667, 0.3522], ["C", 0.1667, 0.6667, 0.3394], ["C", 0.3333, 0.0, 0.3394], ["C", 0.1667, 0.1667, 0.3394], ["C", 0.3333, 0.5, 0.3394], ["C", 0.5, 0.8333, 0.3394], ["C", 0.5, 0.3333, 0.3394], ["C", 0.6667, 0.6667, 0.3394], ["C", 0.8333, 0.0, 0.3394], ["C", 0.6667, 0.1667, 0.3394], ["C", 0.8333, 0.5, 0.3394], ["C", 0.0, 0.8333, 0.3394], ["C", 0.0, 0.3333, 0.3394], ["H", 0.1667, 0.6667, 0.3177], ["H", 0.3333, 0.0, 0.3177], ["H", 0.1667, 0.1667, 0.3177], ["H", 0.3333, 0.5, 0.3177], ["H", 0.5, 0.8333, 0.3177], ["H", 0.5, 0.3333, 0.3177], ["H", 0.6667, 0.6667, 0.3177], ["H", 0.8333, 0.0, 0.3177], ["H", 0.6667, 0.1667, 0.3177], ["H", 0.8333, 0.5, 0.3177], ["H", 0.0, 0.8333, 0.3177], ["H", 0.0, 0.3333, 0.3177], ["Si", 0.001, 0.499, 0.9987], ["Si", 0.1601, 0.8311, 0.9988], ["Si", 0.9964, 0.9963, 0.9993], ["Si", 0.167, 0.3308, 0.9983], ["Si", 0.3301, 0.6687, 0.0003], ["Si", 0.3343, 0.1664, 0.9972], ["Si", 0.4997, 0.5086, 0.0004], ["Si", 0.6625, 0.8317, 0.0009], ["Si", 0.5032, 0.0048, 0.9994], ["Si", 0.6719, 0.3359, 0.9975], ["Si", 0.8296, 0.6681, 0.9985], ["Si", 0.839, 0.1676, 0.9987], ["C", 0.1653, 0.6671, 0.0129], ["C", 0.3324, 0.0005, 0.0121], ["C", 0.1669, 0.1648, 0.0121], ["C", 0.3306, 0.5013, 0.013], ["C", 0.4974, 0.8342, 0.0133], ["C", 0.5012, 0.3369, 0.0109], ["C", 0.6659, 0.6683, 0.014], ["C", 0.8307, 0.9979, 0.013], ["C", 0.6704, 0.17, 0.0125], ["C", 0.8343, 0.5022, 0.012], ["C", 0.9962, 0.8316, 0.0132], ["C", 0.0028, 0.334, 0.0128], ["Si", 0.1662, 0.6666, 0.0507], ["Si", 0.3328, 0.0002, 0.0502], ["Si", 0.167, 0.1663, 0.0502], ["Si", 0.3323, 0.5, 0.0509], ["Si", 0.4994, 0.8336, 0.0511], ["Si", 0.5003, 0.3336, 0.0499], ["Si", 0.6671, 0.6669, 0.0513], ["Si", 0.833, 0.9998, 0.0508], ["Si", 0.6677, 0.1678, 0.0504], ["Si", 0.8335, 0.5003, 0.0501], ["Si", 0.9992, 0.8329, 0.0507], ["Si", 0.0005, 0.3334, 0.0505], ["C", 0.1667, 0.5, 0.0638], ["C", 0.3333, 0.8333, 0.0638], ["C", 0.1667, 1.0, 0.0638], ["C", 0.3333, 0.3333, 0.0638], ["C", 0.5, 0.6667, 0.0638], ["C", 0.5, 0.1667, 0.0638], ["C", 0.6667, 0.5, 0.0638], ["C", 0.8333, 0.8333, 0.0638], ["C", 0.6667, 1.0, 0.0638], ["C", 0.8333, 0.3333, 0.0638], ["C", 0.0, 0.6667, 0.0638], ["C", 0.0, 0.1667, 0.0638], ["Si", 0.1667, 0.5, 0.1023], ["Si", 0.3333, 0.8333, 0.1023], ["Si", 0.1667, 1.0, 0.1023], ["Si", 0.3333, 0.3333, 0.1023], ["Si", 0.5, 0.6667, 0.1023], ["Si", 0.5, 0.1667, 0.1023], ["Si", 0.6667, 0.5, 0.1023], ["Si", 0.8333, 0.8333, 0.1023], ["Si", 0.6667, 1.0, 0.1023], ["Si", 0.8333, 0.3333, 0.1023], ["Si", 0.0, 0.6667, 0.1023], ["Si", 0.0, 0.1667, 0.1023], ["C", 0.1667, 0.6667, 0.1152], ["C", 0.3333, 0.0, 0.1152], ["C", 0.1667, 0.1667, 0.1152], ["C", 0.3333, 0.5, 0.1152], ["C", 0.5, 0.8333, 0.1152], ["C", 0.5, 0.3333, 0.1152], ["C", 0.6667, 0.6667, 0.1152], ["C", 0.8333, 0.0, 0.1152], ["C", 0.6667, 0.1667, 0.1152], ["C", 0.8333, 0.5, 0.1152], ["C", 0.0, 0.8333, 0.1152], ["C", 0.0, 0.3333, 0.1152], ["Si", 0.1667, 0.6667, 0.1535], ["Si", 0.3333, 0.0, 0.1535], ["Si", 0.1667, 0.1667, 0.1535], ["Si", 0.3333, 0.5, 0.1535], ["Si", 0.5, 0.8333, 0.1535], ["Si", 0.5, 0.3333, 0.1535], ["Si", 0.6667, 0.6667, 0.1535], ["Si", 0.8333, 0.0, 0.1535], ["Si", 0.6667, 0.1667, 0.1535], ["Si", 0.8333, 0.5, 0.1535], ["Si", 0.0, 0.8333, 0.1535], ["Si", 0.0, 0.3333, 0.1535], ["C", 1.0, 0.5, 0.1662], ["C", 0.1667, 0.8333, 0.1662], ["C", 0.0, 0.0, 0.1662], ["C", 0.1667, 0.3333, 0.1662], ["C", 0.3333, 0.6667, 0.1662], ["C", 0.3333, 0.1667, 0.1662], ["C", 0.5, 0.5, 0.1662], ["C", 0.6667, 0.8333, 0.1662], ["C", 0.5, 1.0, 0.1662], ["C", 0.6667, 0.3333, 0.1662], ["C", 0.8333, 0.6667, 0.1662], ["C", 0.8333, 0.1667, 0.1662], ["Si", 1.0, 0.5, 0.2047], ["Si", 0.1667, 0.8333, 0.2047], ["Si", 0.0, 0.0, 0.2047], ["Si", 0.1667, 0.3333, 0.2047], ["Si", 0.3333, 0.6667, 0.2047], ["Si", 0.3333, 0.1667, 0.2047], ["Si", 0.5, 0.5, 0.2047], ["Si", 0.6667, 0.8333, 0.2047], ["Si", 0.5, 1.0, 0.2047], ["Si", 0.6667, 0.3333, 0.2047], ["Si", 0.8333, 0.6667, 0.2047], ["Si", 0.8333, 0.1667, 0.2047], ["C", 0.1667, 0.6667, 0.2175], ["C", 0.3333, 0.0, 0.2175], ["C", 0.1667, 0.1667, 0.2175], ["C", 0.3333, 0.5, 0.2175], ["C", 0.5, 0.8333, 0.2175], ["C", 0.5, 0.3333, 0.2175], ["C", 0.6667, 0.6667, 0.2175], ["C", 0.8333, 0.0, 0.2175], ["C", 0.6667, 0.1667, 0.2175], ["C", 0.8333, 0.5, 0.2175], ["C", 0.0, 0.8333, 0.2175], ["C", 0.0, 0.3333, 0.2175], ["H", 0.1667, 0.6667, 0.2392], ["H", 0.3333, 0.0, 0.2392], ["H", 0.1667, 0.1667, 0.2392], ["H", 0.3333, 0.5, 0.2392], ["H", 0.5, 0.8333, 0.2392], ["H", 0.5, 0.3333, 0.2392], ["H", 0.6667, 0.6667, 0.2392], ["H", 0.8333, 0.0, 0.2392], ["H", 0.6667, 0.1667, 0.2392], ["H", 0.8333, 0.5, 0.2392], ["H", 0.0, 0.8333, 0.2392], ["H", 0.0, 0.3333, 0.2392], ["O", 0.3406, 0.1688, 0.9641], ["O", 0.5378, 0.8296, 0.9224], ["O", 0.6803, 0.9635, 0.7043], ["Ge", 0.21, 0.6884, 0.7311], ["Sr", 0.4188, 0.0715, 0.6194], ["Sr", 0.1735, 0.2145, 0.6217], ["O", 0.6627, 0.652, 0.7171], ["O", 0.6069, 0.2559, 0.6542], ["Ge", 0.0191, 0.6452, 0.7987], ["Ge", 0.3896, 0.2154, 0.7994], ["Sr", 0.7638, 0.9918, 0.6183], ["O", 0.9917, 0.0345, 0.7353], ["O", 0.3331, 0.6748, 0.9661], ["O", 0.7321, 0.8507, 0.8202], ["O", 0.8151, 0.6446, 0.5912], ["O", 0.3551, 0.9241, 0.8786], ["O", 0.7348, 0.6549, 0.8972], ["O", 0.9865, 0.4983, 0.5893], ["O", 0.5073, 0.5634, 0.8551], ["Sr", 0.7477, 0.1976, 0.6888], ["Sr", 0.2896, 0.9019, 0.8258], ["O", 0.0247, 0.1196, 0.8463], ["O", 0.6544, 0.3139, 0.591], ["Ge", 0.0721, 0.229, 0.7374], ["Ge", 0.165, 0.8264, 0.8859], ["Sr", 0.9638, 0.8141, 0.6229], ["O", 0.5289, 0.9921, 0.591], ["O", 0.4989, 0.5379, 0.9678], ["O", 0.0236, 0.6519, 0.7187], ["O", 0.858, 0.1657, 0.9668], ["O", 0.3964, 0.5477, 0.9208], ["Sr", 0.6493, 0.5539, 0.8089], ["Sr", 0.5148, 0.4477, 0.7438], ["Sr", 0.1457, 0.1314, 0.9359], ["Sr", 0.9301, 0.0087, 0.6823], ["O", 0.1681, 0.365, 0.5906], ["O", 0.1535, 0.6578, 0.7672], ["O", 0.4047, 0.1654, 0.833], ["Sr", 0.1819, 0.4287, 0.6803], ["Sr", 0.2458, 0.5128, 0.791], ["Ge", 0.6158, 0.5159, 0.8751], ["Sr", 0.8768, 0.1427, 0.8087], ["O", 0.6424, 0.8174, 0.9678], ["O", 0.1727, 0.8441, 0.5932], ["O", 0.9794, 0.2915, 0.7161], ["Sr", 0.8474, 0.3361, 0.6221], ["O", 0.3163, 0.6826, 0.6598], ["Sr", 0.4653, 0.6383, 0.6203], ["Sr", 0.5201, 0.3811, 0.9376], ["O", 0.1905, 0.0214, 0.66], ["O", 0.4846, 0.3439, 0.8885], ["Sr", 0.5958, 0.2104, 0.868], ["O", 0.9938, 0.4714, 0.8095], ["O", 0.099, 0.3509, 0.8825], ["O", 0.7184, 0.4812, 0.8508], ["O", 0.8116, 0.6694, 0.9661], ["Sr", 0.8921, 0.4275, 0.7508], ["Sr", 0.4235, 0.7092, 0.8804], ["O", 0.009, 0.4987, 0.9664], ["Sr", 0.7045, 0.147, 0.9349], ["O", 0.7589, 0.8069, 0.6532], ["O", 0.9644, 0.6206, 0.6529], ["O", 0.8627, 0.6109, 0.7779], ["Sr", 0.7203, 0.8653, 0.7438], ["Sr", 0.8107, 0.8531, 0.933], ["Sr", 0.8925, 0.8629, 0.8614], ["O", 0.1399, 0.6653, 0.9023], ["O", 0.1447, 0.8192, 0.9667], ["O", 0.1031, 0.9208, 0.9057], ["Sr", 0.1393, 0.4583, 0.9317], ["Sr", 0.4005, 0.2352, 0.6812], ["Sr", 0.2901, 0.3031, 0.8548], ["O", 0.9863, 0.9864, 0.967], ["O", 0.5331, 0.669, 0.7791], ["O", 0.0675, 0.7736, 0.8553], ["Sr", 0.7988, 0.5654, 0.691], ["O", 0.9524, 0.2085, 0.6547], ["O", 0.8443, 0.181, 0.5892], ["O", 0.4147, 0.764, 0.8213], ["O", 0.1784, 0.3284, 0.9658], ["O", 0.885, 0.0507, 0.8978], ["O", 0.6293, 0.976, 0.782], ["O", 0.6499, 0.3157, 0.7217], ["O", 0.3367, 0.6769, 0.5888], ["Sr", 0.5038, 0.0804, 0.752], ["O", 0.2898, 0.0463, 0.7824], ["O", 0.3269, 0.1745, 0.5913], ["O", 0.291, 0.8885, 0.7276], ["O", 0.3355, 0.3458, 0.8037], ["Ge", 0.5731, 0.8154, 0.8023], ["O", 0.8203, 0.2058, 0.8538], ["Sr", 0.1854, 0.802, 0.6783], ["Sr", 0.5503, 0.7301, 0.683], ["Ge", 0.9507, 0.1833, 0.8722], ["Sr", 0.0852, 0.8741, 0.7532], ["O", 0.5125, 0.0117, 0.9671], ["Sr", 0.9463, 0.4837, 0.8637], ["Sr", 0.6321, 0.465, 0.6218], ["O", 0.9889, 0.0071, 0.5931], ["O", 0.4894, 0.4882, 0.5897], ["O", 0.7779, 0.3539, 0.9035], ["O", 0.6802, 0.3391, 0.9647], ["O", 0.3872, 0.419, 0.657], ["O", 0.0418, 0.2804, 0.7699], ["Ge", 0.4823, 0.6823, 0.9469], ["Sr", 0.3282, 0.8853, 0.9372], ["O", 0.5543, 0.3075, 0.7812], ["Sr", 0.1607, 0.6477, 0.6186], ["Sr", 0.8984, 0.5716, 0.9339], ["O", 0.6541, 0.8048, 0.5896], ["O", 0.2542, 0.3129, 0.7247]]}, "structure_after_r2scan": {"lattice_angstrom": [[9.228, 5.328, 0.0], [-9.228, 5.328, 0.0], [0.0, 0.0, 49.209]], "sites_fractional": [["Si", 0.9986, 0.5016, 0.5571], ["Si", 0.1699, 0.8374, 0.56], ["Si", 0.9994, 0.0038, 0.5599], ["Si", 0.1673, 0.3428, 0.5585], ["Si", 0.336, 0.6691, 0.5567], ["Si", 0.3344, 0.17, 0.5586], ["Si", 0.4981, 0.4984, 0.5576], ["Si", 0.6657, 0.8291, 0.5576], ["Si", 0.5082, 0.9983, 0.5585], ["Si", 0.6652, 0.3295, 0.5583], ["Si", 0.8298, 0.6629, 0.559], ["Si", 0.8362, 0.1715, 0.557], ["C", 0.1653, 0.6683, 0.5445], ["C", 0.3351, 0.9999, 0.5456], ["C", 0.1642, 0.1679, 0.5454], ["C", 0.3328, 0.5004, 0.5435], ["C", 0.5006, 0.8312, 0.5432], ["C", 0.4988, 0.3312, 0.5442], ["C", 0.6646, 0.6623, 0.5438], ["C", 0.8315, 0.9983, 0.5448], ["C", 0.666, 0.1649, 0.5437], ["C", 0.8285, 0.4967, 0.5441], ["C", 0.9981, 0.8327, 0.5462], ["C", 0.9989, 0.335, 0.5432], ["Si", 0.1669, 0.6678, 0.5063], ["Si", 0.3343, 0.0004, 0.5068], ["Si", 0.1666, 0.1675, 0.5067], ["Si", 0.3337, 0.5004, 0.5058], ["Si", 0.5009, 0.8338, 0.5057], ["Si", 0.5005, 0.3335, 0.5062], ["Si", 0.6668, 0.6664, 0.506], ["Si", 0.8336, 0.0001, 0.5064], ["Si", 0.6669, 0.1669, 0.5059], ["Si", 0.8327, 0.4998, 0.5061], ["Si", 0.0002, 0.8338, 0.5071], ["Si", 0.0007, 0.3343, 0.5057], ["C", 0.1667, 0.5, 0.4931], ["C", 0.3333, 0.8333, 0.4931], ["C", 0.1667, 1.0, 0.4931], ["C", 0.3333, 0.3333, 0.4931], ["C", 0.5, 0.6667, 0.4931], ["C", 0.5, 0.1667, 0.4931], ["C", 0.6667, 0.5, 0.4931], ["C", 0.8333, 0.8333, 0.4931], ["C", 0.6667, 1.0, 0.4931], ["C", 0.8333, 0.3333, 0.4931], ["C", 0.0, 0.6667, 0.4931], ["C", 0.0, 0.1667, 0.4931], ["Si", 0.1667, 0.5, 0.4546], ["Si", 0.3333, 0.8333, 0.4546], ["Si", 0.1667, 1.0, 0.4546], ["Si", 0.3333, 0.3333, 0.4546], ["Si", 0.5, 0.6667, 0.4546], ["Si", 0.5, 0.1667, 0.4546], ["Si", 0.6667, 0.5, 0.4546], ["Si", 0.8333, 0.8333, 0.4546], ["Si", 0.6667, 1.0, 0.4546], ["Si", 0.8333, 0.3333, 0.4546], ["Si", 0.0, 0.6667, 0.4546], ["Si", 0.0, 0.1667, 0.4546], ["C", 0.1667, 0.6667, 0.4417], ["C", 0.3333, 0.0, 0.4417], ["C", 0.1667, 0.1667, 0.4417], ["C", 0.3333, 0.5, 0.4417], ["C", 0.5, 0.8333, 0.4417], ["C", 0.5, 0.3333, 0.4417], ["C", 0.6667, 0.6667, 0.4417], ["C", 0.8333, 0.0, 0.4417], ["C", 0.6667, 0.1667, 0.4417], ["C", 0.8333, 0.5, 0.4417], ["C", 0.0, 0.8333, 0.4417], ["C", 0.0, 0.3333, 0.4417], ["Si", 0.1667, 0.6667, 0.4034], ["Si", 0.3333, 0.0, 0.4034], ["Si", 0.1667, 0.1667, 0.4034], ["Si", 0.3333, 0.5, 0.4034], ["Si", 0.5, 0.8333, 0.4034], ["Si", 0.5, 0.3333, 0.4034], ["Si", 0.6667, 0.6667, 0.4034], ["Si", 0.8333, 0.0, 0.4034], ["Si", 0.6667, 0.1667, 0.4034], ["Si", 0.8333, 0.5, 0.4034], ["Si", 0.0, 0.8333, 0.4034], ["Si", 0.0, 0.3333, 0.4034], ["C", 1.0, 0.5, 0.3907], ["C", 0.1667, 0.8333, 0.3907], ["C", 0.0, 0.0, 0.3907], ["C", 0.1667, 0.3333, 0.3907], ["C", 0.3333, 0.6667, 0.3907], ["C", 0.3333, 0.1667, 0.3907], ["C", 0.5, 0.5, 0.3907], ["C", 0.6667, 0.8333, 0.3907], ["C", 0.5, 1.0, 0.3907], ["C", 0.6667, 0.3333, 0.3907], ["C", 0.8333, 0.6667, 0.3907], ["C", 0.8333, 0.1667, 0.3907], ["Si", 1.0, 0.5, 0.3522], ["Si", 0.1667, 0.8333, 0.3522], ["Si", 0.0, 0.0, 0.3522], ["Si", 0.1667, 0.3333, 0.3522], ["Si", 0.3333, 0.6667, 0.3522], ["Si", 0.3333, 0.1667, 0.3522], ["Si", 0.5, 0.5, 0.3522], ["Si", 0.6667, 0.8333, 0.3522], ["Si", 0.5, 1.0, 0.3522], ["Si", 0.6667, 0.3333, 0.3522], ["Si", 0.8333, 0.6667, 0.3522], ["Si", 0.8333, 0.1667, 0.3522], ["C", 0.1667, 0.6667, 0.3394], ["C", 0.3333, 0.0, 0.3394], ["C", 0.1667, 0.1667, 0.3394], ["C", 0.3333, 0.5, 0.3394], ["C", 0.5, 0.8333, 0.3394], ["C", 0.5, 0.3333, 0.3394], ["C", 0.6667, 0.6667, 0.3394], ["C", 0.8333, 0.0, 0.3394], ["C", 0.6667, 0.1667, 0.3394], ["C", 0.8333, 0.5, 0.3394], ["C", 0.0, 0.8333, 0.3394], ["C", 0.0, 0.3333, 0.3394], ["H", 0.1667, 0.6667, 0.3177], ["H", 0.3333, 0.0, 0.3177], ["H", 0.1667, 0.1667, 0.3177], ["H", 0.3333, 0.5, 0.3177], ["H", 0.5, 0.8333, 0.3177], ["H", 0.5, 0.3333, 0.3177], ["H", 0.6667, 0.6667, 0.3177], ["H", 0.8333, 0.0, 0.3177], ["H", 0.6667, 0.1667, 0.3177], ["H", 0.8333, 0.5, 0.3177], ["H", 0.0, 0.8333, 0.3177], ["H", 0.0, 0.3333, 0.3177], ["Si", 0.0021, 0.4998, 0.9981], ["Si", 0.1637, 0.8324, 0.998], ["Si", 0.9997, 0.9977, 0.9987], ["Si", 0.1698, 0.3325, 0.9976], ["Si", 0.3324, 0.6686, 0.0], ["Si", 0.3382, 0.1687, 0.9973], ["Si", 0.5011, 0.5077, 0.0012], ["Si", 0.6634, 0.8309, 0.001], ["Si", 0.5072, 0.0064, 0.9991], ["Si", 0.6725, 0.3376, 0.9984], ["Si", 0.8311, 0.6687, 0.998], ["Si", 0.8407, 0.1659, 0.9987], ["C", 0.1654, 0.6654, 0.0124], ["C", 0.3327, 0.9991, 0.0117], ["C", 0.1669, 0.1637, 0.0119], ["C", 0.3301, 0.4999, 0.013], ["C", 0.4975, 0.8338, 0.0132], ["C", 0.5011, 0.3356, 0.0116], ["C", 0.6671, 0.667, 0.0142], ["C", 0.8317, 0.9956, 0.013], ["C", 0.6715, 0.1695, 0.0126], ["C", 0.8353, 0.5015, 0.0121], ["C", 0.9976, 0.8304, 0.0126], ["C", 0.0023, 0.3319, 0.0125], ["Si", 0.1668, 0.667, 0.0507], ["Si", 0.3335, 0.0004, 0.0502], ["Si", 0.1674, 0.1667, 0.0503], ["Si", 0.3325, 0.5001, 0.051], ["Si", 0.4998, 0.834, 0.0511], ["Si", 0.5007, 0.3339, 0.0504], ["Si", 0.668, 0.6674, 0.0515], ["Si", 0.8337, 0.9998, 0.051], ["Si", 0.6686, 0.1681, 0.0506], ["Si", 0.8344, 0.5011, 0.0504], ["Si", 1.0, 0.8333, 0.0506], ["Si", 0.0011, 0.334, 0.0505], ["C", 0.1667, 0.5, 0.0638], ["C", 0.3333, 0.8333, 0.0638], ["C", 0.1667, 1.0, 0.0638], ["C", 0.3333, 0.3333, 0.0638], ["C", 0.5, 0.6667, 0.0638], ["C", 0.5, 0.1667, 0.0638], ["C", 0.6667, 0.5, 0.0638], ["C", 0.8333, 0.8333, 0.0638], ["C", 0.6667, 1.0, 0.0638], ["C", 0.8333, 0.3333, 0.0638], ["C", 0.0, 0.6667, 0.0638], ["C", 0.0, 0.1667, 0.0638], ["Si", 0.1667, 0.5, 0.1023], ["Si", 0.3333, 0.8333, 0.1023], ["Si", 0.1667, 1.0, 0.1023], ["Si", 0.3333, 0.3333, 0.1023], ["Si", 0.5, 0.6667, 0.1023], ["Si", 0.5, 0.1667, 0.1023], ["Si", 0.6667, 0.5, 0.1023], ["Si", 0.8333, 0.8333, 0.1023], ["Si", 0.6667, 1.0, 0.1023], ["Si", 0.8333, 0.3333, 0.1023], ["Si", 0.0, 0.6667, 0.1023], ["Si", 0.0, 0.1667, 0.1023], ["C", 0.1667, 0.6667, 0.1152], ["C", 0.3333, 0.0, 0.1152], ["C", 0.1667, 0.1667, 0.1152], ["C", 0.3333, 0.5, 0.1152], ["C", 0.5, 0.8333, 0.1152], ["C", 0.5, 0.3333, 0.1152], ["C", 0.6667, 0.6667, 0.1152], ["C", 0.8333, 0.0, 0.1152], ["C", 0.6667, 0.1667, 0.1152], ["C", 0.8333, 0.5, 0.1152], ["C", 0.0, 0.8333, 0.1152], ["C", 0.0, 0.3333, 0.1152], ["Si", 0.1667, 0.6667, 0.1535], ["Si", 0.3333, 0.0, 0.1535], ["Si", 0.1667, 0.1667, 0.1535], ["Si", 0.3333, 0.5, 0.1535], ["Si", 0.5, 0.8333, 0.1535], ["Si", 0.5, 0.3333, 0.1535], ["Si", 0.6667, 0.6667, 0.1535], ["Si", 0.8333, 0.0, 0.1535], ["Si", 0.6667, 0.1667, 0.1535], ["Si", 0.8333, 0.5, 0.1535], ["Si", 0.0, 0.8333, 0.1535], ["Si", 0.0, 0.3333, 0.1535], ["C", 1.0, 0.5, 0.1662], ["C", 0.1667, 0.8333, 0.1662], ["C", 0.0, 0.0, 0.1662], ["C", 0.1667, 0.3333, 0.1662], ["C", 0.3333, 0.6667, 0.1662], ["C", 0.3333, 0.1667, 0.1662], ["C", 0.5, 0.5, 0.1662], ["C", 0.6667, 0.8333, 0.1662], ["C", 0.5, 1.0, 0.1662], ["C", 0.6667, 0.3333, 0.1662], ["C", 0.8333, 0.6667, 0.1662], ["C", 0.8333, 0.1667, 0.1662], ["Si", 1.0, 0.5, 0.2047], ["Si", 0.1667, 0.8333, 0.2047], ["Si", 0.0, 0.0, 0.2047], ["Si", 0.1667, 0.3333, 0.2047], ["Si", 0.3333, 0.6667, 0.2047], ["Si", 0.3333, 0.1667, 0.2047], ["Si", 0.5, 0.5, 0.2047], ["Si", 0.6667, 0.8333, 0.2047], ["Si", 0.5, 1.0, 0.2047], ["Si", 0.6667, 0.3333, 0.2047], ["Si", 0.8333, 0.6667, 0.2047], ["Si", 0.8333, 0.1667, 0.2047], ["C", 0.1667, 0.6667, 0.2175], ["C", 0.3333, 0.0, 0.2175], ["C", 0.1667, 0.1667, 0.2175], ["C", 0.3333, 0.5, 0.2175], ["C", 0.5, 0.8333, 0.2175], ["C", 0.5, 0.3333, 0.2175], ["C", 0.6667, 0.6667, 0.2175], ["C", 0.8333, 0.0, 0.2175], ["C", 0.6667, 0.1667, 0.2175], ["C", 0.8333, 0.5, 0.2175], ["C", 0.0, 0.8333, 0.2175], ["C", 0.0, 0.3333, 0.2175], ["H", 0.1667, 0.6667, 0.2392], ["H", 0.3333, 0.0, 0.2392], ["H", 0.1667, 0.1667, 0.2392], ["H", 0.3333, 0.5, 0.2392], ["H", 0.5, 0.8333, 0.2392], ["H", 0.5, 0.3333, 0.2392], ["H", 0.6667, 0.6667, 0.2392], ["H", 0.8333, 0.0, 0.2392], ["H", 0.6667, 0.1667, 0.2392], ["H", 0.8333, 0.5, 0.2392], ["H", 0.0, 0.8333, 0.2392], ["H", 0.0, 0.3333, 0.2392], ["O", 0.3472, 0.1722, 0.9644], ["O", 0.5467, 0.8155, 0.922], ["O", 0.6747, 0.9698, 0.7136], ["Ge", 0.2299, 0.6646, 0.7297], ["Sr", 0.4257, 0.0726, 0.6201], ["Sr", 0.1868, 0.2211, 0.6215], ["O", 0.6756, 0.6451, 0.7171], ["O", 0.6216, 0.2537, 0.6543], ["Ge", 0.0862, 0.641, 0.7995], ["Ge", 0.4663, 0.2211, 0.7976], ["Sr", 0.7833, 0.9987, 0.6189], ["O", 0.0286, 0.0157, 0.7351], ["O", 0.3353, 0.6718, 0.9658], ["O", 0.7781, 0.8418, 0.821], ["O", 0.8144, 0.6464, 0.5916], ["O", 0.4135, 0.9389, 0.8757], ["O", 0.7728, 0.6651, 0.8983], ["O", 0.9872, 0.5012, 0.5894], ["O", 0.5482, 0.5535, 0.8558], ["Sr", 0.7737, 0.1978, 0.6897], ["Sr", 0.3566, 0.9093, 0.8246], ["O", 0.0753, 0.1231, 0.8451], ["O", 0.6564, 0.3138, 0.591], ["Ge", 0.11, 0.2107, 0.7371], ["Ge", 0.2248, 0.8448, 0.8829], ["Sr", 0.9694, 0.8144, 0.6233], ["O", 0.5257, 0.9896, 0.5907], ["O", 0.4991, 0.5338, 0.9687], ["O", 0.0443, 0.6324, 0.7193], ["O", 0.8554, 0.1547, 0.9667], ["O", 0.4013, 0.5343, 0.9214], ["Sr", 0.7063, 0.5598, 0.8101], ["Sr", 0.5408, 0.4378, 0.7453], ["Sr", 0.1567, 0.1254, 0.9347], ["Sr", 0.9734, 0.0251, 0.6822], ["O", 0.1641, 0.3628, 0.5905], ["O", 0.1874, 0.6321, 0.7661], ["O", 0.4795, 0.1763, 0.8316], ["Sr", 0.2008, 0.4306, 0.6797], ["Sr", 0.2882, 0.4963, 0.7906], ["Ge", 0.6651, 0.5204, 0.8762], ["Sr", 0.9189, 0.1435, 0.8086], ["O", 0.6402, 0.8112, 0.9684], ["O", 0.1734, 0.8427, 0.5932], ["O", 0.0126, 0.2556, 0.7135], ["Sr", 0.8526, 0.3371, 0.6227], ["O", 0.3306, 0.6881, 0.6596], ["Sr", 0.4759, 0.6474, 0.6211], ["Sr", 0.5241, 0.3873, 0.938], ["O", 0.1979, 0.0236, 0.6607], ["O", 0.544, 0.3448, 0.8899], ["Sr", 0.6532, 0.2143, 0.8679], ["O", 0.0309, 0.4556, 0.8085], ["O", 0.1564, 0.3604, 0.8799], ["O", 0.7774, 0.4951, 0.8528], ["O", 0.8145, 0.6687, 0.9655], ["Sr", 0.8985, 0.4241, 0.7553], ["Sr", 0.4405, 0.6868, 0.8802], ["O", 0.0052, 0.4941, 0.9656], ["Sr", 0.7238, 0.1931, 0.9372], ["O", 0.7735, 0.832, 0.6555], ["O", 0.9752, 0.6249, 0.653], ["O", 0.9306, 0.6345, 0.7817], ["Sr", 0.758, 0.8569, 0.7457], ["Sr", 0.8054, 0.8673, 0.933], ["Sr", 0.94, 0.8675, 0.8616], ["O", 0.1917, 0.6799, 0.8991], ["O", 0.1508, 0.8177, 0.9657], ["O", 0.1693, 0.9372, 0.9048], ["Sr", 0.1317, 0.447, 0.9296], ["Sr", 0.4149, 0.2376, 0.6819], ["Sr", 0.3449, 0.2951, 0.8535], ["O", 0.9912, 0.985, 0.9663], ["O", 0.5792, 0.663, 0.78], ["O", 0.1247, 0.7979, 0.8528], ["Sr", 0.8173, 0.5579, 0.6929], ["O", 0.9687, 0.2155, 0.6537], ["O", 0.8419, 0.1817, 0.5892], ["O", 0.457, 0.7485, 0.8228], ["O", 0.1771, 0.3251, 0.9652], ["O", 0.9465, 0.0606, 0.8975], ["O", 0.6687, 0.9661, 0.7843], ["O", 0.6885, 0.3248, 0.7206], ["O", 0.3406, 0.6746, 0.5889], ["Sr", 0.5466, 0.0465, 0.7475], ["O", 0.3605, 0.0519, 0.781], ["O", 0.3322, 0.173, 0.5913], ["O", 0.3131, 0.8656, 0.727], ["O", 0.4044, 0.3467, 0.8004], ["Ge", 0.6165, 0.8053, 0.8041], ["O", 0.8703, 0.2082, 0.8541], ["Sr", 0.1959, 0.8007, 0.6792], ["Sr", 0.5676, 0.7484, 0.6868], ["Ge", 0.0066, 0.1908, 0.8713], ["Sr", 0.132, 0.8731, 0.7558], ["O", 0.5223, 0.017, 0.9668], ["Sr", 0.0041, 0.4934, 0.8635], ["Sr", 0.6308, 0.4602, 0.622], ["O", 0.9939, 0.008, 0.5931], ["O", 0.4889, 0.489, 0.5901], ["O", 0.872, 0.3847, 0.905], ["O", 0.6776, 0.3423, 0.9657], ["O", 0.394, 0.4113, 0.6548], ["O", 0.0878, 0.2641, 0.7696], ["Ge", 0.4829, 0.6714, 0.9473], ["Sr", 0.3457, 0.8807, 0.9371], ["O", 0.6336, 0.32, 0.7804], ["Sr", 0.1659, 0.6481, 0.6186], ["Sr", 0.9464, 0.6211, 0.9331], ["O", 0.6591, 0.8107, 0.5899], ["O", 0.2911, 0.2935, 0.7239]]}, "definitions": "The barrier for holes is the channel's valence edge less the insulator's, and that for electrons is the insulator's conduction edge less the channel's. By our own rule, the glass's valence edge passes over one filled level for every 20 anions, which in oxides usually puts it 0.2 to 0.7 eV under the highest, and with nitrogen can put it further. Its conduction edge passes over up to as many empty levels that are spread over fewer than ten atoms.", "run_times": ["r²SCAN and HSE06 on the channel's crystal (8 atoms): 8 s on 16 vCPUs (Intel Xeon).", "melt, quench and vibrations of the glass with PET-MAD, 6 runs (99 atoms): 1,596 to 2,831 s each on 4 vCPUs (AMD EPYC, Intel Xeon).", "r²SCAN relaxation of the glass in the DFT code, 6 runs (99 atoms): 202 to 524 s each on 16 vCPUs (AMD EPYC, Intel Xeon).", "levels of the glass in the DFT code, once with HSE06 and twice with dielectric-dependent PBE0, 6 runs (99 atoms): 250 to 460 s each on 16 vCPUs (AMD EPYC, Intel Xeon).", "melt and quench of the insulator on the channel with PET-MAD, 10 runs (279 atoms): 861 to 2,237 s each on 16 vCPUs (AMD EPYC, Intel Xeon).", "r²SCAN relaxation of the stack in the DFT code, 10 runs (375 atoms): 296 to 822 s each on 16 vCPUs (AMD EPYC, Intel Xeon)."]}